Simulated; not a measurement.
{"formula": "Mn3O4", "space_group": "I4_1/amd", "property": "the elastic constants, and the bulk, shear and Young's moduli", "method": {"name": "small strains, starting from the crystal as relaxed in revPBE+D3", "program": "our DFT code", "run_in": "revPBE+D3", "as_run": ["Our DFT code strained the relaxed crystal, in revPBE+D3."], "in_general": "The cell is strained slightly along each independent direction, its atoms are relaxed, and the elastic constants are read from the stresses, in the ground state's own method and magnetic order. The moduli are Hill's means for a dense polycrystal at 0 K. They say how a perfect crystal gives at first, and nothing of when it yields or breaks. Our DFT code, VASP or ABINIT gives the forces and stresses, and our own scripts fit the constants to them. Outside our DFT code they also relax the atoms, and they correct VASP's stress for its cutoff."}, "notes": ["Our DFT code strained the relaxed crystal, in revPBE+D3."], "caution": "Some of these results are doubtful; see the notes after them.", "structure": {"origin_choice": 2, "cell": {"a": 5.736, "c": 9.476}, "sites": [["Mn", "4a", 0, 0.75, 0.125], ["Mn", "8d", 0, 0, 0.5], ["O", "16h", 0, 0.0242, 0.2562]], "relaxed_in": "revPBE+D3", "starting_structure": "a measured one from the Crystallography Open Database"}, "values": {"bulk_modulus_in_GPa": 124, "shear_modulus_in_GPa": 40, "Young's_modulus_in_GPa": 108}, "notes_on_the_results": {"notes": ["Elastic constants in GPa (atoms relaxed under strains of about 1%, x along a and y in the plane of a and b, averaged over magnetic domains): C₁₁ = 233, C₁₂ = 83.4, C₁₃ = 92.8, C₃₃ = 142, C₄₄ = 41.3, C₆₆ = 21.1.", "A polycrystal, by Hill's mean: bulk modulus 124 GPa, shear modulus 39.9 GPa, Young's modulus 108 GPa, Poisson's ratio 0.35."], "on_the_method": {"caveats": ["D3's coefficients change steeply with this crystal's size, which may have given it a false cell, energy, modulus or magnetic order."]}}, "run_times": {"this_calculation": ["Our DFT code, revPBE+D3 relaxation in a fixed cell for the elastic constants, 7 runs (14 atoms, 7×7×7 k-mesh, spin-polarised): from 87 s (3 steps) to 5.0 min (6 steps) on 16 vCPUs, summing to 21 min."]}}